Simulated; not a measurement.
{"formula": "SrCa2GeO", "space_group": "P4/mmm", "property": "electric field gradients and quadrupole couplings", "method": {"name": "r²SCAN", "program": "dft", "known_error": "In our tests on 74 crystals, 83 quadrupole couplings of various elements lay typically 10% from the measured ones, and within 25% four times in five, though small ones can be far off."}, "notes": ["The gradients are for atoms at rest. Vzz is the tensor's principal value of largest size. A coupling is the size of eQVzz/h, for the isotope's tabulated quadrupole moment Q (Stone, IAEA, INDC(NDS)-0833, 2021)."], "caution": "Some of these results are doubtful; see the notes after them.", "structure": {"cell": {"a": 4.764, "c": 4.955}, "sites": [["Sr", "1a", 0, 0, 0], ["Ca", "2e", 0, 0.5, 0.5], ["Ge", "1c", 0.5, 0.5, 0], ["O", "1b", 0, 0, 0.5]], "relaxed_in": "r²SCAN", "starting_structure": "a calculated one from the Alexandria database"}, "values": {"sites": {"Sr": {"Vzz_1e21_V_per_m2": -6.32, "asymmetry": 0.0, "isotope": "87Sr", "quadrupole_coupling_size_MHz": 46.6, "highest_NQR_line_MHz": 7.77}, "Ca": {"Vzz_1e21_V_per_m2": -4.2, "asymmetry": 0.02, "isotope": "43Ca", "quadrupole_coupling_size_MHz": 4.14, "highest_NQR_line_MHz": 0.888}, "Ge": {"Vzz_1e21_V_per_m2": 4.76, "asymmetry": 0.0, "isotope": "73Ge", "quadrupole_coupling_size_MHz": 22.6, "highest_NQR_line_MHz": 3.76}, "O": {"Vzz_1e21_V_per_m2": -1.74, "asymmetry": 0.0, "Vzz_axis": "along c (towards a neighbouring Sr)", "isotope": "17O", "quadrupole_coupling_size_MHz": 1.08, "highest_NQR_line_MHz": 0.323}}}, "ground_state": {"method": "r²SCAN", "program": "dft", "energy_above_hull_meV_per_atom": 63, "magnetic_order": "none"}, "notes_on_the_results": {"notes": ["By Löwdin's projections, O's p orbital along the axis of Vzz holds 1.70 electrons, and the two across it 1.67 each on average. These counts move charge from anions to cations, so they compare only between sites with like neighbours, and to about 0.03 electron. In our tests an imbalance of under 0.2 electron followed the gradient poorly.", "At Sr, Ca and Ge, a coarser mesh of k-points may change the gradient by up to a quarter, or by 0.04 × 10²¹ V/m² where it is small.", "The remaining notes are on the crystal's structure and ground state.", "The ground state's bands, in r²SCAN, touch or overlap only slightly, and that functional can close a real gap."]}, "run_times": {"this_property": ["r²SCAN single point with electric field gradients, 2 runs (5 atoms): 11 s (1,694 k-points) and 25 s (3,528 k-points) on 4 vCPUs (AMD EPYC).", "r²SCAN single point (5 atoms, 768 k-points): 8 s on 4 vCPUs (AMD EPYC).", "Together these used 2.9 vCPU-minutes."]}}